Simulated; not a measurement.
{"formula": "Rb2CaH4", "space_group": "I4/mmm", "property": "Seebeck coefficient against doping and temperature", "of": {"carriers": "electrons"}, "method": {"name": "Boltzmann equation at a constant relaxation time, on HSE06's bands with spin–orbit coupling, as our own script fitted them to its levels and r²SCAN's", "program": "The DFT code and BoltzTraP2 26.3.1", "known_error": "In our only tests with gaps over 1 eV in r²SCAN, on three oxides and TiCoSb, whose gaps reach 2.2 eV, it fell short of all 14 measured coefficients, typically by a third."}, "notes": ["BoltzTraP2 interpolated the bands from 178 k-points that symmetry leaves distinct, and misses further points near the edges by about 1 meV.", "Each mass is that of one parabolic band with as many electrons and the same conductivity or Seebeck coefficient.", "While one sign of carrier conducts, the coefficient depends on how the relaxation time changes with energy, and not on its length. The second set of values has scattering in proportion to the density of states, which in doped crystals missed measurements by more, nearly always falling short, and sometimes had the wrong sign.", "The highest power factor is sought among the dopings of 10¹⁷ to 10²¹ per cm³ that give the coefficient the carriers' own sign, and leave the Fermi level within 0.5 eV of the gap.", "Doping only moves the Fermi level in the static crystal's bands, which is crude at 10²¹ per cm³. Phonon drag and polarons are left out, and whether the crystal can be so doped or so heated isn't calculated.", "The remaining notes are on the crystal's structure and ground state.", "The gap in r²SCAN is typically 20 to 30% too narrow, by our tests."], "caution": "Some of these results are doubtful; see the notes after them.", "values": {"net_doping_per_cm3": [1e+18, 1e+19, 1e+20, 1e+21], "seebeck_coefficient_microvolt_per_K": {"300 K": [-605, -407, -209, -44], "600 K": [-667, -469, -271, -91], "900 K": [-709, -510, -313, -128]}, "seebeck_coefficient_with_scattering_by_density_of_states_microvolt_per_K": {"300 K": [-598, -400, -204, -33], "600 K": [-655, -457, -258, -60], "900 K": [-685, -486, -288, -90]}, "seebeck_coefficient_by_axis_microvolt_per_K": {"a": {"300 K": [-605, -407, -209, -44], "600 K": [-667, -469, -271, -91], "900 K": [-708, -510, -312, -127]}, "c": {"300 K": [-592, -394, -199, -45], "600 K": [-664, -466, -270, -109], "900 K": [-725, -527, -332, -166]}}, "conductivity_over_relaxation_time_1e18_per_ohm_m_s": {"300 K": [0.036, 0.36, 3.6, 34], "600 K": [0.035, 0.35, 3.5, 33], "900 K": [0.034, 0.34, 3.4, 32]}, "conductivity_over_relaxation_time_by_axis_1e18_per_ohm_m_s": {"a": {"300 K": [0.054, 0.54, 5.4, 51], "600 K": [0.052, 0.52, 5.2, 49], "900 K": [0.051, 0.51, 5.0, 48]}, "c": {"300 K": [0.0018, 0.018, 0.17, 1.4], "600 K": [0.0016, 0.016, 0.16, 1.5], "900 K": [0.0016, 0.016, 0.16, 1.6]}}, "fermi_level_above_the_conduction_band_bottom_eV": {"300 K": [-0.13, -0.07, 0.0, 0.17], "600 K": [-0.29, -0.17, -0.05, 0.16], "900 K": [-0.48, -0.3, -0.11, 0.14]}, "conductivity_mass_in_electron_masses": {"300 K": [0.77, 0.77, 0.78, 0.82], "600 K": [0.79, 0.79, 0.8, 0.84], "900 K": [0.82, 0.82, 0.83, 0.87]}, "seebeck_mass_in_electron_masses": {"300 K": [2.4, 2.4, 2.2, 1.5], "600 K": [1.9, 1.9, 1.9, 1.6], "900 K": [1.8, 1.8, 1.7, 1.6]}, "highest_power_factor_over_relaxation_time_1e10_W_per_m_K2_s": {"300 K": 17, "600 K": 34, "900 K": 54}, "doping_at_that_power_factor_per_cm3": {"300 K": 2e+20, "600 K": 4e+20, "900 K": 7e+20}, "seebeck_coefficient_at_that_power_factor_microvolt_per_K": {"300 K": -170, "600 K": -165, "900 K": -158}, "gap_of_these_bands_eV": 4.42}, "structure": {"cell": {"a": 4.481, "c": 14.778}, "sites": [["Rb", "4e", 0, 0, 0.3524], ["Ca", "2a", 0, 0, 0], ["H", "4c", 0, 0.5, 0], ["H", "4e", 0, 0, 0.1558]], "relaxed_in": "r²SCAN", "starting_structure": "a measured one, of the deuterated compound, from the Crystallography Open Database"}, "ground_state": {"method": "r²SCAN", "program": "dft", "energy_above_hull_meV_per_atom": 4, "magnetic_order": "none"}, "notes_on_the_results": {"notes": ["The bands are r²SCAN's, corrected by a fit to HSE06's own levels at 59 k-points. Near the edges the fit misses a point that is left out of it by about 1 meV, on average.", "The bands have a gap of 4.42 eV, against a gap of 3.78 eV in r²SCAN with spin–orbit coupling.", "Within 0.3 eV of their bottom, the conduction bands have minima at the zone-boundary point k = (0.5, 0, 0.5) (2 valleys) and at the zone-boundary point k = (0.5, 0.5, 0) (2 valleys, 0.25 eV higher). Here k is in the reciprocal axes of the conventional cell. Valleys with a barrier of under 15 meV between them count as one.", "The values without an axis are for grains of all orientations side by side. It can conduct under 5% as well along c as it does at best, so the coefficient there is of little use."]}, "run_times": {"this_property": ["r²SCAN+SOC single point with band energies, 3 runs (7 atoms, 75 k-points): from 6 s (bands at 30 k-points) to 8 s (bands at 102 k-points) on 16 vCPUs (AMD EPYC), summing to 21 s.", "r²SCAN+SOC single point with band energies, 2 runs (7 atoms, 75 k-points): 12 s (bands at 12 k-points) and 14 s (bands at 3 k-points) on 4 vCPUs (Intel Xeon).", "Gaussian-process model of a hybrid's correction to the bands, 3 runs: 1 s each on 4 vCPUs (AMD EPYC), summing to 3 s.", "HSE06+SOC single point with band energies, 2 runs (7 atoms, 75 k-points, light settings): 20 s (bands at 20 k-points) and 26 s (bands at 27 k-points) on 16 vCPUs (AMD EPYC).", "BoltzTraP2, band interpolation and Boltzmann transport (7 atoms, 6 bands, 178 irreducible k-points): 5 s on 4 vCPUs (AMD EPYC).", "BoltzTraP2, band interpolation and search for valleys (7 atoms, 6 bands, 178 irreducible k-points): 3 s on 4 vCPUs (AMD EPYC).", "Together these used 20 vCPU-minutes."]}}